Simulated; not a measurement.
{"formula": "Mo3ReBe8", "space_group": "P3m1", "property": "relaxed structure and formation energy", "method": {"name": "r²SCAN", "program": "dft", "known_error": "On alloys and other crystals with few anions or none in our tests, it missed measured formation enthalpies by 0.05 eV per atom and volumes by 1.5% on average. Its competing phases and elements may have used any of our builds. Put on one zero, their energies agreed within 0.13 meV per atom in nine of ten, but about one magnetic run in fifty ended in another state."}, "notes": ["A learned potential took the relaxation's first steps, and DFT finished it. No distortion of lower symmetry was looked for, except any that an order of spins or orbitals brings, so the crystal may be unstable against one.", "The values with spin–orbit coupling rest on a further run, with no atom moved. All the others leave it out.", "The hull is built from a list of measured and predicted phases of these elements, in the same method. Most of those were relaxed by a learned potential and then loosely by DFT, which in a few left the potential's cell as it was.", "In our tests the cohesive energies of 22 transition metals missed by 0.4 eV per atom on average, and a compound carries its elements' errors in proportion.", "The states at the Fermi level are averaged over about 0.1 eV.", "A label such as Mo1 counts that element's sites, in the structure's order.", "The formation energy is relative to bcc Mo, hcp Re and hcp Be.", "Our list of phases has no other structure of this formula, so none was compared."], "values": {"formation_energy_eV_per_atom": -0.373, "energy_above_hull_meV_per_atom": 0, "cohesive_energy_eV_per_atom": 4.94, "band_gap_eV": 0.0, "states_at_fermi_level_per_eV_per_atom": 0.22, "unenhanced_sommerfeld_coefficient_mJ_per_K2_per_mol_of_atoms": 0.53, "density_g_per_cm3": 7.42, "volume_Å3_per_atom": 10.18, "magnetic_order": "none", "formation_energy_with_spin_orbit_eV_per_atom": -0.369, "band_gap_with_spin_orbit_eV": 0.0, "states_at_fermi_level_with_spin_orbit_per_eV_per_atom": 0.22, "dimensions_of_bonding": 3, "is_polar": true, "nearest_neighbours_Å": {"Be–Be": 2.16, "Mo–Be": 2.57, "Re–Be": 2.58}, "neighbours": {"Mo1": "12 Be (3 at 2.57, 3 at 2.58 and 6 at 2.59 Å), 3 Re at 2.70 Å and 1 Mo at 2.73 Å", "Mo2": "12 Be (9 at 2.59 and 3 at 2.61 Å) and 4 Mo (3 at 2.71 and 1 at 2.73 Å)", "Mo3": "12 Be (9 at 2.59 and 3 at 2.61 Å), 3 Mo at 2.71 Å and 1 Re at 2.71 Å", "Re": "12 Be at 2.58 Å and 4 Mo (3 at 2.70 and 1 at 2.71 Å)", "Be1": "6 Be at 2.24 Å and 6 Mo at 2.59 Å [icosahedron]", "Be2": "6 Be (3 at 2.21 and 3 at 2.22 Å), 3 Mo at 2.58 Å and 3 Re at 2.58 Å [icosahedron]", "Be3": "6 Be at 2.16 to 2.25 Å, 1 Re at 2.58 Å and 5 Mo (4 at 2.59 and 1 at 2.61 Å) [icosahedron]", "Be4": "6 Be (2 at 2.17, 1 at 2.21 and 3 at 2.24 Å), 4 Mo (1 at 2.57, 2 at 2.59 and 1 at 2.61 Å) and 2 Re at 2.58 Å [icosahedron]"}, "lowest_mixture_of_other_formulas": [{"formula": "MoBe2", "space_group": "P6_3/mmc", "share_of_atoms": 0.5, "formation_energy_eV_per_atom": -0.334, "structure_is_from": "the Materials Project"}, {"formula": "MoReBe4", "space_group": "F-43m", "share_of_atoms": 0.5, "formation_energy_eV_per_atom": -0.404, "structure_is_from": "Alexandria"}], "energy_above_that_mixture_meV_per_atom": -4}, "structure": {"cell": {"a": 4.408, "c": 7.259}, "sites": [["Mo", "1a", 0, 0, 0], ["Mo", "1a", 0, 0, 0.3763], ["Mo", "1b", "1/3", "2/3", 0.5032], ["Re", "1b", "1/3", "2/3", 0.8769], ["Be", "1c", "2/3", "1/3", 0.4401], ["Be", "1c", "2/3", "1/3", 0.9389], ["Be", "3d", 0.4969, 0.5031, 0.1877], ["Be", "3d", 0.8362, 0.1638, 0.6914]], "relaxed_in": "r²SCAN", "before_relaxation": {"source": "a guess, made by putting other elements into another crystal's structure, and relaxing or resizing it with learned potentials", "space_group": "P3m1", "cell": {"a": 4.407, "c": 7.228}, "sites": [["Mo", "1a", 0, 0, 0], ["Mo", "1a", 0, 0, 0.3751], ["Mo", "1b", "1/3", "2/3", 0.5018], ["Re", "1b", "1/3", "2/3", 0.876], ["Be", "1c", "2/3", "1/3", 0.4393], ["Be", "1c", "2/3", "1/3", 0.9372], ["Be", "3d", 0.4968, 0.5032, 0.1863], ["Be", "3d", 0.8363, 0.1637, 0.6907]]}}, "notes_on_the_results": {"notes": ["The relaxed crystal is itself among the listed phases, one built by analogy with a form of Mo₃ReMn₈.", "No lower state came from starting with parallel spins."]}, "run_times": {"relaxation_and_ground_state": ["The learned potential PET-MAD, first guess at the structure, which DFT may not use (12 atoms): 14 s on 4 vCPUs (AMD EPYC).", "r²SCAN single point, 5 runs (12 atoms): from 4 s (320 k-points, light settings) to 10 s (847 k-points) on 4 vCPUs (AMD EPYC), summing to 33 s.", "r²SCAN relaxation, 2 runs (12 atoms): 6 s (847 k-points, 5 steps) and 7 s (375 k-points, 6 steps) on 16 vCPUs (AMD EPYC).", "r²SCAN single point with band energies (12 atoms, 450 k-points, bands at 237 k-points): 8 s on 16 vCPUs (AMD EPYC).", "r²SCAN single point with density of states (12 atoms, 196 k-points, 1,568-point k-mesh for the density of states): 14 s on 16 vCPUs (Intel Xeon).", "r²SCAN+SOC single point with density of states (12 atoms, 196 k-points, 1,568-point k-mesh for the density of states): 60 s on 16 vCPUs (Intel Xeon).", "Together these used 28 vCPU-minutes."]}}